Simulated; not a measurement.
{"formula": "Sr", "space_group": "Fm-3m", "property": "the elastic constants, and the bulk, shear and Young's moduli", "method": {"name": "small strains, starting from the crystal as relaxed in revPBE", "program": "our DFT code", "run_in": "revPBE", "as_run": ["Our DFT code strained the relaxed crystal, in revPBE."], "in_general": "The cell is strained slightly along each independent direction, its atoms are relaxed, and the elastic constants are read from the stresses, in the ground state's own method and magnetic order. The moduli are Hill's means for a dense polycrystal at 0 K. They say how a perfect crystal gives at first, and nothing of when it yields or breaks. Our DFT code, VASP or ABINIT gives the forces and stresses, and our own scripts fit the constants to them. Outside our DFT code they also relax the atoms, and they correct VASP's stress for its cutoff."}, "notes": ["Our DFT code strained the relaxed crystal, in revPBE."], "caution": "Some of these results are doubtful; see the notes after them.", "structure": {"cell": {"a": 6.126}, "sites": [["Sr", "4a", 0, 0, 0]], "relaxed_in": "revPBE", "starting_structure": "a measured one from the Crystallography Open Database"}, "values": {"bulk_modulus_in_GPa": 10, "shear_modulus_in_GPa": 5, "Young's_modulus_in_GPa": 14}, "notes_on_the_results": {"notes": ["Elastic constants in GPa (atoms relaxed under strains of about 2%): C₁₁ = 13.7, C₁₂ = 8.9, C₄₄ = 9.1.", "A polycrystal, by Hill's mean: bulk modulus 10.5 GPa, shear modulus 5.3 GPa, Young's modulus 13.7 GPa, Poisson's ratio 0.28. The crystal is so anisotropic that the mean is only a rough guide, since Reuss's and Voigt's bounds put the shear modulus between 4.3 and 6.4 GPa."]}, "run_times": {"this_calculation": ["Our DFT code, revPBE relaxation in a fixed cell for the elastic constants, 2 runs (1 atom, 19×19×19 k-mesh, spin-polarised, 1 step): 13 to 18 s each on 16 vCPUs.", "Our DFT code, revPBE relaxation in a fixed cell for the elastic constants (1 atom, 19×19×19 k-mesh, spin-polarised, 1 step): 12 s on 4 vCPUs (Intel Xeon).", "Together these used 9.1 vCPU-minutes."]}}